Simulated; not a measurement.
{"formula": "PuCl2F", "space_group": "R3m", "property": "effective masses", "method": {"name": "r²SCAN+rVV10 without spin–orbit coupling or phonons, as the bare bands' conductivity masses, averaged over each edge's carriers at 300 K", "program": "The DFT code and BoltzTraP2 26.3.1"}, "notes": ["A carrier's mass is the harmonic mean over directions.", "The masses are averaged over magnetic domains.", "A density-of-states mass is that of one band with both spins which would hold as many carriers.", "The moments are held in their order, which a real crystal may have lost at 300 K. Another order, even of nearly the same energy, can halve or double a heavy mass.", "Values are capped at 50 mₑ. A heavier mass is only rough, and the interpolation's noise can make it far too light.", "In reality an actinide's 5f bands are much changed by spin–orbit coupling and by correlation, which are left out, so the figures for any edge that is made of them are only a rough guide.", "The remaining notes are on the crystal's structure and ground state.", "A partly filled 5f shell has several states in r²SCAN, and a calculation can end in one that is up to 0.1 eV per atom above the lowest, with another gap and another ranking of the magnetic orders.", "r²SCAN puts the filled 5f levels of plutonium too high and the empty ones too low, so the real gap may be much wider than r²SCAN's, as it was by 1.5 to 2 eV in our tests of three dioxides.", "r²SCAN+rVV10 can choose the wrong magnetic order, or give one to a crystal that really has none."], "caution": "Some of these results are doubtful; see the notes after them.", "structure": {"cell": {"a": 4.078, "c": 18.946}, "sites": [["Pu", "3a", 0, 0, 0], ["Cl", "3a", 0, 0, 0.24], ["Cl", "3a", 0, 0, 0.4249], ["F", "3a", 0, 0, 0.665]], "relaxed_in": "r²SCAN+rVV10", "starting_structure": "a calculated one from the Alexandria database"}, "values": {"electron_mass_mₑ": 45, "electron_masses_by_direction_mₑ": {"in the ab plane": 33, "along c": "over 50"}, "electron_density_of_states_mass_mₑ": 19, "effective_density_of_conduction_states_at_300_K_per_cm3": 2.1e+21, "distance_to_the_next_conduction_band_of_its_spin_eV": null, "distance_to_the_conduction_bottom_of_the_other_spin_eV": 1.58, "hole_mass_mₑ": 26, "hole_masses_by_direction_mₑ": {"in the ab plane": 17, "along c": "over 50"}, "hole_density_of_states_mass_mₑ": 11, "effective_density_of_valence_states_at_300_K_per_cm3": 9.6e+20, "distance_to_the_next_valence_band_of_its_spin_eV": null, "distance_to_the_valence_top_of_the_other_spin_eV": 2.3}, "ground_state": {"method": "r²SCAN+rVV10", "program": "dft", "energy_above_hull_meV_per_atom": 43, "magnetic_order": "ferromagnetic", "kind_of_order_is_decided_in_this_method": false}, "notes_on_the_results": {"notes": ["Electrons: 32.7 mₑ in the ab plane and 160 along c, with a harmonic mean of 44.6. Their density-of-states mass, that of one band with both spins which would hold as many carriers as all their valleys do, is 19.1 mₑ. The other spin's edge lies about 1.58 eV higher.", "Holes: 17.4 mₑ in the ab plane and 400 along c, with a harmonic mean of 25.5. Their density-of-states mass, that of one band with both spins which would hold as many carriers as all their valleys do, is 11.3 mₑ. The other spin's edge lies about 2.30 eV lower.", "The gap of these bands, 0.66 eV, is well under HSE06's, 3.38, so their edges may be other states than the real ones, or have other shapes.", "The calculated cell is nearly 2 copies of a smaller one. That folds the bands, so the next band can be the same one, brought from another wavevector, and no distance to it is given.", "The remaining notes are on the crystal's structure and ground state.", "The ground state's moments on plutonium are the spins alone, without the orbital moments that spin–orbit coupling brings. The real moments on plutonium, and their order, may be quite different, or they may vanish.", "The magnetic order is undecided, since an order that lay near or below parallel spins in rougher runs has no final run on this structure.", "A distortion to a lower symmetry strains the crystal by up to 0.3% and shifts atoms by up to 0.01 Å, which is averaged out in the structure that is given.", "The bands are those of the cell of 8 atoms that gives the energy. It is made of copies or near copies of a smaller one, of 4 atoms, but a fresh r²SCAN+rVV10 run in that ended 5.8 meV per atom higher, with a gap of 0.53 eV on its own k-mesh. Such a difference can come from another state of the electrons, from a slight distortion that is lost, or from the k-mesh.", "Some of the listed runs for the masses ended in other states, and their levels weren't used. Other starts or solvers were tried until one matched the ground state.", "A further r²SCAN+rVV10 start on the same structure and k-points, with the DFT code's light search for a lower state, ended at the same energy. That search tries few states, and is no full test of this one's stability, so there may be a lower one, with other bands.", "The r²SCAN+rVV10 runs with spin–orbit coupling give no gap here, since they weren't set up from these bands."], "on_the_method": {"known_error": "We have no test on magnets or on bands as narrow as its electrons' and holes', whose masses depend strongly on the functional, and whose real carriers often hop as small polarons."}}, "run_times": {"this_property": ["r²SCAN+rVV10 single point with band energies, 8 runs (8 atoms, 225 k-points, spin-polarised): from 2.0 min (bands at 80 k-points) to 18 min (bands at 320 k-points) on 16 vCPUs (Intel Xeon), summing to 48 min.", "BoltzTraP2, band interpolation and Boltzmann transport (8 atoms, 8 bands, 126 irreducible k-points): 12 s on 16 vCPUs (AMD EPYC).", "Together these used 13 vCPU-hours."]}}